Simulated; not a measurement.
{"material": "amorphous C₆₈H₃₂ at 1.887 g/cm³", "family": "covalent amorphous films", "design": {"base": "C", "second": "H", "second_percent": 32, "third": null, "third_percent": 0, "fourth": null, "fourth_percent": 0, "packing": 69}, "nominal_atomic_percent": {"C": 68.0, "H": 32.0}, "method": "One cell of this glass, which learned potentials quenched from the melt and DFT then relaxed. One cell's values scatter about the glass's. Springs hindered gas molecules from forming while it was hot, and where there is Si they also hinder any O from bonding to C or H. The density is an input. So fast a quench leaves far more dangling bonds than a real film has, and the composition may really crystallise or unmix. VASP then calculated the cells in r²SCAN+rVV10 at one k-point, without spin. A cell counts as relaxed if no force is over 0.15 eV/Å. A learned potential proposes how the ions follow a strain or a field, and directions in which it slides are pinned. That can leave one cell's modulus a fifth too high. The moduli are Voigt's averages, an upper bound. Neighbours are counted within 0.4 Å of the sum of their covalent radii but not across four-membered rings, and their means are over the atoms other than hydrogen. The mean bond length averages each kind of bond's median, and leaves out bonds to hydrogen. The formation energy is from the elements' crystals and molecules, whose runs had their own cutoff and k-meshes, with no correction. The electrons' responses are plain r²SCAN's. The spectrum is of independent electrons on a finer mesh, with the empty bands raised by HSE06's shift. The index is at 633 nm, from ε∞ in a finite field, with that spectrum's dispersion. A defect's absorption can pull a cell's index below √ε∞.", "check_against_measurements": {"summary": "Against measurements on deposited films, at their measured densities, this method's mean error, and its root-mean-square error in a change, were: Young's modulus 15% high and 31% (9 cases, and 4 with no value); index 31% high and 76% (10 cases, and 7 with no value); dielectric constant κ 4% low and 23% (13 cases, and 1 with no value). Over amorphous materials of all sorts, they were 1% high and 2% for 50 bond lengths, and 1% high and 13% for 53 coordination numbers. The index did no better than predicting no change. No formation energy or thermal conductivity was compared.", "properties": {"Young's modulus": {"bar": "missed, with an error in a change of 31%, against a bar of 22% and 143% for predicting no change", "least_change_taken_as_resolved": "37%"}, "dielectric constant κ": {"bar": "missed, with an error in a change of 23%, against a bar of 15% and 40% for predicting no change", "least_change_taken_as_resolved": "27%"}, "mean bond length": {"bar": "missed, with an error in a change of 2.7% among films, against a bar of 2% and 22% for predicting no change", "least_change_taken_as_resolved": "4%"}, "mean coordination number": {"bar": "missed, with an error in a change of 13% (15% among films), against a bar of 10% and 69% for predicting no change", "least_change_taken_as_resolved": "17%"}}, "failed": {"refractive index": "an error in a change of 76%, against a bar of 3.5% and 18% for predicting no change"}}, "atoms_in_the_cell": {"C": 89, "H": 42}, "density_g_per_cm3": 1.887, "youngs_modulus_gpa": 135.713, "mean_coordination": 3.191, "mean_bond_length_angstrom": 1.423, "formation_energy_ev_per_atom": 0.22, "pressure_gpa": 4.345, "bulk_modulus_gpa": 99.915, "shear_modulus_gpa": 53.278, "hse06_gap_between_levels_at_gamma_ev": 0.309, "failures": ["It gave no response to a field. Its gap in r²SCAN is under 0.25 eV, which is too narrow for a finite field."], "structure_from_the_learned_potential": {"cubic_cell_side_angstrom": 9.926, "positions_angstrom": {"C": [[6.75, 9.348, 1.691], [1.89, 9.45, 6.269], [6.285, 0.537, 8.934], [6.459, 8.875, 2.994], [7.475, 7.288, 0.818], [2.394, 6.98, 5.754], [2.458, 0.23, 8.594], [8.511, 3.334, 6.045], [9.564, 5.172, 7.778], [5.73, 1.09, 6.2], [6.19, 5.243, 4.317], [0.722, 2.09, 6.151], [2.577, 8.237, 6.489], [0.939, 2.734, 1.054], [7.218, 4.653, 3.452], [8.827, 0.695, 3.378], [4.3, 7.073, 7.765], [5.052, 4.421, 4.735], [9.628, 9.49, 3.16], [7.775, 3.343, 3.578], [0.035, 3.273, 6.356], [4.602, 4.164, 9.224], [7.797, 3.268, 1.074], [7.33, 6.731, 2.102], [3.944, 8.974, 2.441], [1.513, 5.91, 0.527], [1.658, 2.471, 2.218], [4.85, 2.927, 4.711], [8.238, 6.663, 9.707], [6.245, 6.648, 4.429], [4.274, 2.489, 3.595], [3.555, 8.511, 0.107], [6.546, 0.871, 7.472], [7.78, 2.564, 9.793], [4.867, 2.179, 6.007], [3.132, 8.944, 8.765], [1.875, 1.878, 6.866], [8.774, 7.28, 8.564], [3.585, 6.177, 5.614], [5.483, 5.421, 9.224], [6.214, 0.3, 5.092], [8.738, 4.523, 8.72], [2.69, 2.983, 7.408], [8.987, 1.461, 4.536], [1.105, 6.564, 5.473], [8.041, 1.288, 2.354], [5.019, 3.363, 8.066], [2.555, 1.427, 2.248], [0.734, 9.13, 4.029], [1.159, 2.03, 9.814], [2.099, 0.991, 9.778], [4.343, 0.033, 3.352], [7.942, 4.65, 1.087], [8.225, 3.194, 8.609], [4.591, 3.423, 0.615], [5.773, 7.315, 5.685], [7.426, 1.122, 9.853], [4.283, 7.617, 2.606], [8.962, 0.297, 6.726], [2.694, 0.638, 1.092], [6.511, 8.982, 9.206], [7.875, 2.654, 2.353], [6.84, 8.522, 0.509], [2.112, 0.551, 7.257], [0.796, 5.612, 4.377], [9.889, 0.932, 5.612], [9.483, 6.539, 7.614], [0.954, 7.085, 1.293], [0.947, 9.779, 5.227], [7.563, 5.352, 2.263], [4.218, 2.868, 7.135], [8.342, 5.279, 9.836], [9.897, 7.14, 6.276], [1.938, 4.276, 7.407], [8.312, 2.667, 4.72], [5.666, 9.789, 3.889], [4.191, 7.266, 0.246], [4.656, 6.616, 9.014], [3.382, 9.347, 1.211], [3.776, 5.011, 4.924], [8.173, 2.567, 7.333], [4.392, 6.768, 1.547], [7.899, 1.174, 7.187], [4.772, 6.479, 6.486], [6.984, 7.495, 3.373], [3.375, 8.125, 7.647], [3.477, 1.241, 3.444], [0.612, 4.297, 7.119], [7.326, 0.639, 1.348]], "H": [[5.555, 3.422, 1.113], [1.402, 8.336, 3.736], [9.632, 0.059, 7.569], [0.172, 8.178, 6.47], [2.852, 1.146, 4.347], [5.994, 5.503, 0.244], [5.297, 0.875, 9.263], [1.506, 3.083, 3.1], [8.322, 0.606, 9.454], [0.737, 5.301, 0.089], [0.223, 3.534, 1.058], [2.145, 6.253, 9.64], [0.134, 6.784, 1.943], [4.44, 7.238, 3.603], [6.544, 8.32, 8.359], [8.688, 8.348, 8.454], [0.598, 2.279, 8.926], [6.081, 3.264, 7.917], [6.247, 5.345, 8.454], [2.37, 5.138, 7.888], [8.566, 9.279, 6.366], [0.573, 7.85, 0.617], [2.117, 5.267, 1.166], [5.311, 8.277, 5.495], [8.989, 7.104, 5.659], [2.935, 4.424, 4.583], [3.857, 3.897, 1.26], [4.279, 2.39, 0.493], [9.711, 5.78, 4.002], [6.656, 7.539, 6.31], [4.261, 3.164, 2.763], [4.683, 5.746, 1.731], [9.507, 8.954, 2.231], [0.829, 4.563, 4.684], [3.578, 4.491, 9.083], [7.157, 9.746, 5.282], [1.718, 7.543, 1.913], [1.504, 5.726, 3.557], [8.121, 4.353, 6.065], [2.711, 2.813, 8.497], [5.244, 5.52, 6.704], [7.983, 7.712, 3.82]]}}, "structure_relaxed_by_dft": {"cubic_cell_side_angstrom": 9.926, "positions_angstrom": {"C": [[6.739, 9.36, 1.681], [1.922, 9.445, 6.275], [6.238, 0.581, 8.937], [6.456, 8.904, 2.993], [7.478, 7.306, 0.805], [2.422, 6.961, 5.785], [2.477, 0.251, 8.61], [8.499, 3.268, 6.036], [9.525, 5.163, 7.74], [5.71, 1.088, 6.205], [6.228, 5.24, 4.344], [0.716, 2.076, 6.15], [2.582, 8.229, 6.523], [0.961, 2.764, 1.095], [7.242, 4.654, 3.46], [8.858, 0.662, 3.34], [4.334, 7.094, 7.792], [5.09, 4.428, 4.76], [9.665, 9.467, 3.128], [7.776, 3.332, 3.572], [0.029, 3.266, 6.3], [4.546, 4.164, 9.282], [7.816, 3.284, 1.083], [7.323, 6.742, 2.091], [3.914, 8.944, 2.473], [1.516, 5.909, 0.455], [1.659, 2.478, 2.27], [4.869, 2.928, 4.74], [8.244, 6.676, 9.69], [6.276, 6.658, 4.439], [4.317, 2.46, 3.621], [3.545, 8.508, 0.137], [6.551, 0.916, 7.484], [7.782, 2.576, 9.803], [4.852, 2.195, 6.034], [3.143, 8.959, 8.789], [1.874, 1.885, 6.852], [8.769, 7.288, 8.533], [3.62, 6.191, 5.64], [5.46, 5.404, 9.255], [6.214, 0.333, 5.115], [8.711, 4.519, 8.7], [2.667, 3.021, 7.371], [9.001, 1.431, 4.513], [1.139, 6.508, 5.489], [8.046, 1.272, 2.347], [4.979, 3.344, 8.143], [2.553, 1.428, 2.292], [0.793, 9.126, 4.005], [1.196, 2.074, 9.844], [2.124, 1.017, 9.802], [4.341, 0.028, 3.383], [7.947, 4.664, 1.089], [8.225, 3.167, 8.61], [4.558, 3.445, 0.687], [5.778, 7.368, 5.67], [7.385, 1.159, 9.865], [4.182, 7.581, 2.654], [9.003, 0.234, 6.682], [2.712, 0.657, 1.12], [6.498, 9.021, 9.188], [7.894, 2.662, 2.344], [6.837, 8.539, 0.491], [2.128, 0.555, 7.263], [0.832, 5.594, 4.352], [9.909, 0.905, 5.586], [9.467, 6.538, 7.581], [0.971, 7.08, 1.245], [0.992, 9.772, 5.199], [7.574, 5.367, 2.263], [4.203, 2.882, 7.164], [8.334, 5.285, 9.819], [9.892, 7.105, 6.234], [1.906, 4.305, 7.356], [8.29, 2.61, 4.713], [5.654, 9.813, 3.891], [4.162, 7.25, 0.276], [4.653, 6.614, 9.042], [3.391, 9.347, 1.237], [3.806, 5.007, 4.977], [8.127, 2.488, 7.359], [4.337, 6.747, 1.579], [7.948, 1.085, 7.201], [4.821, 6.517, 6.503], [6.947, 7.507, 3.347], [3.393, 8.134, 7.675], [3.472, 1.232, 3.497], [0.575, 4.306, 7.073], [7.297, 0.66, 1.348]], "H": [[5.543, 3.449, 1.153], [1.468, 8.334, 3.707], [9.701, 9.911, 7.502], [0.154, 8.152, 6.383], [2.837, 1.152, 4.398], [5.981, 5.477, 0.274], [5.242, 0.909, 9.263], [1.505, 3.086, 3.158], [8.263, 0.623, 9.428], [0.724, 5.304, 0.029], [0.248, 3.573, 1.097], [2.137, 6.258, 9.558], [0.124, 6.781, 1.867], [4.336, 7.204, 3.653], [6.525, 8.369, 8.328], [8.661, 8.354, 8.405], [0.641, 2.347, 8.955], [6.044, 3.225, 8.03], [6.219, 5.298, 8.482], [2.35, 5.168, 7.835], [8.601, 9.224, 6.294], [0.634, 7.88, 0.581], [2.13, 5.256, 1.083], [5.266, 8.292, 5.407], [8.998, 7.034, 5.591], [2.967, 4.419, 4.617], [3.846, 3.936, 1.349], [4.237, 2.41, 0.587], [9.795, 5.876, 3.911], [6.655, 7.692, 6.273], [4.374, 3.09, 2.756], [4.644, 5.725, 1.754], [9.572, 8.937, 2.188], [0.714, 4.534, 4.638], [3.522, 4.502, 9.138], [7.134, 9.735, 5.329], [1.736, 7.492, 1.901], [1.597, 5.646, 3.572], [8.07, 4.274, 6.08], [2.653, 2.874, 8.47], [5.315, 5.568, 6.713], [7.96, 7.785, 3.774]]}}, "run_times": ["melt and quenches on learned NEPs in LAMMPS, and an anneal on PET-MAD-S 1.6, 6 runs (131 to 132 atoms): 4,534 to 11,107 s each on 4 vCPUs (AMD EPYC, Intel Xeon).", "r²SCAN+rVV10 relaxation in VASP, 5 runs (131 to 132 atoms): 330 to 842 s each on 16 vCPUs (AMD EPYC, Intel Xeon).", "a step, with no result, 3 runs: 70 to 73 s each on 16 vCPUs (AMD EPYC).", "r²SCAN+rVV10 elastic constants in VASP, 5 runs (131 to 132 atoms): 614 to 3,590 s each on 16 vCPUs (AMD EPYC, Intel Xeon).", "HSE06 levels in VASP, 3 runs (131 atoms): 116 to 245 s each on 16 vCPUs (AMD EPYC).", "r²SCAN optical spectrum in VASP, 3 runs (131 atoms): 331 to 605 s each on 16 vCPUs (AMD EPYC, Intel Xeon)."]}